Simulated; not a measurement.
{"formula": "TaS2", "space_group": "P-3m1", "property": "Raman spectrum", "method": {"name": "harmonic modes at Γ, from force constants by displacements in r²SCAN+rVV10", "program": "The DFT code, with our own scripts for the modes and their symmetries", "known_error": "In our tests on 8 metals, half of 23 measured Raman lines were met within 2.1%, but three were 13 to 15% off."}, "notes": ["The lines' areas aren't calculated.", "The k-points can move a metal's low modes far: in our tests a denser mesh raised one by half in one metal, and made a large imaginary one real in another.", "Wavevectors q are in the reciprocal axes of the conventional cell.", "The values leave out spin–orbit coupling."], "caution": "Some of these results are doubtful; see the notes after them.", "structure": {"cell": {"a": 3.365, "c": 5.953}, "sites": [["Ta", "1a", 0, 0, 0], ["S", "2d", "1/3", "2/3", 0.2553]], "relaxed_in": "r²SCAN+rVV10", "starting_structure": "a calculated one from the Materials Project"}, "values": {"lines_allowed_by_symmetry": 2, "strongest_line_cm-1": null, "strongest_line_percent_of_area": null, "strongest_line_efficiency_1e-9_per_cm_per_sr": null, "total_efficiency_1e-9_per_cm_per_sr": null, "lines": [{"frequency_cm-1": 271, "symmetry": "Eg", "kinetic_energy_and_motion": "S 100%"}, {"frequency_cm-1": 381, "symmetry": "A1g", "kinetic_energy_and_motion": "S 100%"}], "optical_modes_by_where_symmetry_allows_them": {"Raman": "A1g + Eg", "infrared": "A2u + Eu"}}, "ground_state": {"method": "r²SCAN+rVV10", "program": "dft", "energy_above_hull_meV_per_atom": 23, "magnetic_order": "none"}, "notes_on_the_results": {"notes": ["In r²SCAN+rVV10 the crystal has no gap, so any laser would be in resonance.", "Its harmonic spectrum, by frozen waves, has a mode of 32i cm⁻¹ at q = (1/6, 1/6, 1/2), so the crystal may distort at 0 K, and all of this is for the undistorted structure.", "The remaining notes are on the crystal's structure and ground state.", "The crystal lies 23 meV per atom above another structure of this formula, a measured one (COD 9007815) in space group P6_3/mmc."]}, "run_times": {"this_property": ["r²SCAN+rVV10 finite-difference Γ-point phonons with their ground state (3 atoms, 3,993 k-points): 41 s on 16 vCPUs (AMD EPYC)."]}}